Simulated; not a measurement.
{"formula": "Rb2KPuF6", "space_group": "C2/m", "property": "magnetic ground state among collinear orders", "method": {"name": "r²SCAN+U (U = 1 eV on Pu)", "program": "dft", "known_error": "Our tests don't give its error for the magnetic order of a compound of Np or Pu, and it can choose the wrong order, or give one to a crystal that really has none."}, "notes": ["The moments are spins alone, and a site's is that within a sphere whose radius is about 0.4 of its atom's shortest bond.", "The values with spin–orbit coupling rest on a further run, with no atom moved and the spins started along c. All the others leave it out. A small change in an actinide's spin doesn't show that the coupling matters little.", "The moments on plutonium are the spins alone, without the orbital moment, which opposes the spin and is usually as large or larger. The real moments on plutonium, and their order, may be quite different, or they may vanish. With five 5f electrons plutonium's real moment is about 1 μB at most, and with six it is zero, so a larger spin here doesn't mean a larger real moment.", "With spin–orbit coupling a gap in r²SCAN+U is usually too narrow, so it needn't be nearer the real one than the gap without."], "caution": "Some of these results are doubtful; see the notes after them.", "structure": {"cell": {"a": 11.654, "b": 6.581, "c": 6.716, "beta": 125.54}, "sites": [["Rb", "4i", 0.2499, 0, 0.7698], ["K", "2a", 0, 0, 0], ["Pu", "2d", 0, 0.5, 0.5], ["F", "4i", 0.2682, 0, 0.375], ["F", "8j", 0.0652, 0.2636, 0.7953]], "relaxed_in": "r²SCAN+U (U = 1 eV on Pu)", "starting_structure": "a calculated one from the Alexandria database"}, "values": {"magnetic_order": "ferromagnetic", "kind_of_order_is_decided_in_this_method": false, "net_moment_μB_per_formula_unit": 5.0, "magnetisation_T": 0.28, "site_moments_μB": {"Pu": 4.37}, "with_spin_orbit": {"sizes_of_spin_moments_μB": {"Pu": 4.22}, "net_spin_moment_μB_per_formula_unit": 4.86}, "without_it_on_the_same_k_points": {"sizes_of_spin_moments_μB": {"Pu": 4.37}, "net_spin_moment_μB_per_formula_unit": 5.0}, "list_of_orders": [{"order": "spins opposed in none of the Pu–Pu pairs at 6.58 Å, all at 6.66 Å, all at 6.69 Å and none at 6.72 Å", "energy_meV_per_magnetic_atom": -0.1}, {"order": "spins opposed in none of the Pu–Pu pairs at 6.58 Å, none at 6.66 Å, all at 6.69 Å and all at 6.72 Å", "energy_meV_per_magnetic_atom": 0.0}, {"order": "spins opposed in all of the Pu–Pu pairs at 6.58 Å, half at 6.66 Å, half at 6.69 Å and none at 6.72 Å", "energy_meV_per_magnetic_atom": 0.0}, {"order": "spins opposed in none of the Pu–Pu pairs at 6.58 Å, all at 6.66 Å, none at 6.69 Å and all at 6.72 Å", "energy_meV_per_magnetic_atom": 0.0}, {"order": "parallel spins", "energy_meV_per_magnetic_atom": 0}]}, "ground_state": {"method": "r²SCAN+U", "program": "dft", "energy_above_hull_meV_per_atom": 37}, "notes_on_the_results": {"notes": ["By their coarse meshes of k-points, the list's energies can be several meV off.", "The lowest orders that were compared lie within 1 meV per magnetic atom of each other, so in this method the crystal would order only below about 10 K, if at all, unless other pairs of spins couple more strongly.", "The magnetic order is undecided, since the lowest states are too close to rank with confidence. One of them has opposed spins and no net moment, and the values are for another.", "This is the lowest state found from six collinear starts. The list's distances and energies, per Pu, are from rougher runs with fewer k-points, on the structure relaxed from parallel spins. With the full k-points, and relaxed only where that promised a gain, the best other state lies within 0.1 meV per Pu of it. The list leaves out further states, from 0.0 up.", "The electrons with a U may settle in several states, and this is the lowest that a search found in this cell."]}}